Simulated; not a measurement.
{"formula": "RbAg2BrCl2", "space_group": "P2_1/m", "property": "effective masses", "method": {"name": "r²SCAN+rVV10 without spin–orbit coupling or phonons, as the bare bands' conductivity masses, averaged over each edge's carriers at 300 K", "program": "The DFT code and BoltzTraP2 26.3.1", "known_error": "We have no test on bands as narrow as its holes', whose masses depend strongly on the functional, and whose real carriers often hop as small polarons, while in our tests the electrons' masses of 12 semiconductors were 8% off HSE06's."}, "notes": ["A carrier's mass is the harmonic mean over directions.", "The distance to the next band is the least at one k-point, among the states within 0.1 eV of the edge.", "Coordinates of k are in the reciprocal axes of the conventional cell.", "The remaining notes are on the crystal's structure and ground state.", "r²SCAN+rVV10 puts Cu's and Ag's filled d levels too high, so such a compound's gap is typically 1 to 2 eV too narrow, and can close."], "caution": "Some of these results are doubtful; see the notes after them.", "structure": {"cell": {"a": 7.577, "b": 5.715, "c": 8.051, "beta": 108.66}, "sites": [["Rb", "2e", 0.1525, 0.25, 0.3248], ["Ag", "4f", 0.3978, 0.0017, 0.8155], ["Br", "2e", 0.7268, 0.25, 0.9354], ["Cl", "2e", 0.0952, 0.25, 0.7142], ["Cl", "2e", 0.6105, 0.25, 0.4467]], "relaxed_in": "r²SCAN+rVV10", "starting_structure": "a calculated one from the Alexandria database"}, "values": {"electron_mass_mₑ": 0.51, "electron_masses_by_direction_mₑ": {"at 12° from [10−1]": 0.46, "across that direction": 0.53}, "electron_density_of_states_mass_mₑ": 0.49, "effective_density_of_conduction_states_at_300_K_per_cm3": 8.6e+18, "conduction_bottom_at": "Γ", "distance_to_the_next_conduction_band_eV": 2.6, "hole_mass_mₑ": 5.7, "hole_masses_by_direction_mₑ": {"at 3° from c": 3.4, "along b": 6.3, "at 3° from the normal to the bc plane": 13}, "hole_density_of_states_mass_mₑ": 11, "effective_density_of_valence_states_at_300_K_per_cm3": 8.9e+20, "valence_top_at": "near k = (0.5, 0.22, 0)", "distance_to_the_next_valence_band_eV": 0.0}, "ground_state": {"method": "r²SCAN+rVV10", "program": "dft", "energy_above_hull_meV_per_atom": 46, "magnetic_order": "none"}, "notes_on_the_results": {"notes": ["HSE06 puts the valence top at Γ, so the holes' masses may differ from these.", "With spin–orbit coupling the valence top is at Γ, so the holes' masses may differ from these."]}, "run_times": {"this_property": ["r²SCAN+rVV10 single point with band energies, 5 runs (12 atoms, 36 k-points): from 5 s (bands at 53 k-points) to 28 s (bands at 320 k-points) on 16 vCPUs, summing to 80 s.", "r²SCAN+rVV10 single point with band energies (12 atoms, 36 k-points, bands at 1 k-point): 15 s on 4 vCPUs (Intel Xeon).", "BoltzTraP2, band interpolation and Boltzmann transport (12 atoms, 9 bands, 571 irreducible k-points): 7 s on 4 vCPUs (AMD EPYC).", "Together these used 23 vCPU-minutes."]}}